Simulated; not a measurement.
{"material": "amorphous Si₅₂Na₂₀P₁₆B₁₂ oxide", "nominal_atomic_percent": {"B": 4.41, "Na": 7.35, "O": 63.24, "P": 5.88, "Si": 19.12}, "how_its_cells_were_made": "The learned potential PET-MAD-S 1.6 cooled 6 melts of about 102 atoms (starting temperature 3800 to 4500 K) at 100 to 120 K/ps, with its pressure corrected to DFT's, to 45% of their starting temperature, and then to 300 K in a few ps. VASP, in r²SCAN+rVV10 without spin, then relaxed each glass's atoms and volume at 0 K. Springs kept the hot anions from pairing. So fast a quench leaves more disorder than a real glass has, and the composition may really crystallise or unmix.", "cell": "Number 6 of 6. One cell's values scatter about the glass's.", "atoms_in_the_cell": {"B": 5, "Na": 7, "O": 64, "P": 6, "Si": 19}, "structure": {"method": "A learned potential's quench, last relaxed in r²SCAN+rVV10 by our DFT code.", "cubic_cell_side_angstrom": 11.205, "positions_angstrom": {"B": [[3.43, 6.01, 2.15], [2.87, 9.87, 5.76], [10.93, 4.64, 7.37], [0.26, 10.61, 10.52], [5.44, 10.05, 0.49]], "Na": [[4.26, 7.35, 10.89], [0.07, 1.33, 5.75], [5.63, 9.71, 4.1], [9.91, 8.05, 2.41], [7.85, 1.4, 10.93], [8.9, 10.88, 3.36], [10.85, 9.14, 6.21]], "O": [[8.7, 1.53, 1.81], [4.59, 5.75, 1.34], [1.78, 2.58, 3.31], [1.77, 10.6, 4.85], [1.55, 2.04, 0.71], [8.04, 3.68, 9.81], [2.72, 4.09, 8.11], [5.84, 4.44, 3.26], [8.01, 10.89, 8.87], [4.13, 10.11, 11.13], [10.59, 9.58, 10.39], [0.43, 7.34, 11.05], [3.79, 10.85, 6.19], [8.28, 8.13, 0.54], [6.79, 4.4, 0.83], [2.47, 6.74, 1.34], [7.6, 9.12, 2.91], [10.9, 0.62, 10.65], [5.98, 2.69, 5.22], [5.6, 10.22, 8.31], [10.1, 3.59, 2.31], [5.55, 1.89, 0.35], [6.5, 10.54, 10.73], [0.39, 3.38, 7.0], [9.23, 5.23, 0.4], [7.37, 0.9, 6.58], [10.05, 1.67, 3.94], [11.1, 5.66, 6.2], [3.71, 1.37, 2.05], [2.34, 5.75, 10.17], [1.45, 0.08, 2.46], [7.1, 3.35, 7.47], [0.6, 5.0, 0.95], [9.48, 7.43, 9.48], [3.55, 8.85, 4.96], [5.96, 1.76, 2.88], [0.41, 5.26, 8.5], [3.73, 6.83, 3.31], [5.74, 8.69, 0.93], [2.87, 4.66, 2.55], [9.53, 4.48, 7.65], [4.97, 1.71, 7.41], [1.62, 10.44, 10.57], [7.15, 8.59, 9.32], [9.81, 10.96, 6.79], [0.56, 8.21, 8.48], [2.05, 9.25, 6.78], [10.54, 3.1, 10.93], [1.58, 6.99, 4.91], [7.26, 6.21, 10.2], [3.07, 8.76, 9.22], [0.87, 4.71, 4.07], [2.58, 6.71, 7.73], [3.1, 3.93, 5.03], [10.9, 9.86, 3.59], [5.52, 10.92, 1.69], [8.08, 3.16, 3.64], [10.5, 6.65, 3.96], [1.26, 2.29, 9.3], [3.3, 0.2, 8.85], [9.13, 1.9, 8.27], [6.89, 6.67, 2.19], [1.91, 8.87, 3.01], [2.35, 1.66, 7.0]], "P": [[6.72, 10.1, 9.24], [1.16, 10.16, 3.51], [0.33, 6.01, 4.79], [5.21, 1.24, 1.61], [9.26, 2.39, 2.91], [2.3, 4.0, 3.82]], "Si": [[3.1, 10.24, 9.93], [8.66, 0.51, 7.53], [0.5, 2.02, 10.67], [3.67, 0.75, 7.37], [1.46, 6.17, 0.26], [6.46, 3.05, 3.75], [2.01, 5.45, 8.59], [8.52, 3.41, 8.26], [10.9, 8.1, 9.83], [2.13, 8.24, 8.01], [7.09, 8.22, 1.72], [2.12, 1.54, 2.11], [2.72, 7.81, 4.04], [6.02, 5.34, 1.92], [7.81, 4.85, 10.88], [1.68, 2.87, 7.83], [10.41, 4.23, 0.86], [8.07, 7.61, 10.22], [6.33, 2.16, 6.69]]}}, "density": {"method": "The volume that VASP's r²SCAN+rVV10 gave after the learned potential's quench.", "known_error": "It was 4% from the measured density (root mean square) in 45 oxide glasses and dense films.", "g_per_cm3": 2.31}, "thermal_conductivity": {"method": "Calculated by the harmonic theory of Allen and Feldman, in r²SCAN+rVV10 without spin, by our plane-wave PAW DFT code. That relaxed the cell's atoms again at its volume, to 0.003 eV/Å, and found its force constants by perturbation theory, at 500 eV and Γ. They were interpolated to 4×4×4 wavevectors, with the long-ranged forces of the Born charges. A mode's diffusivity sums its couplings to the others by the heat flux, and we gave that sum's delta function a Gaussian's standard deviation of 1.5 meV, which is four spacings of the lower half of the modes. The modes have Bose–Einstein statistics, and the structure is frozen at every temperature. Anharmonicity, the long free paths of sound waves, any electrons' heat and a film's interfaces are left out.", "known_error": "It usually reads low, and it failed its check on films. For about 55 bulk oxide glasses at room temperature, it gave a median 0.8 of the measured value, and 0.65 to 1.1 for eight in ten. About a quarter of those were measured as diffusivities, which we multiplied by our own heat capacities. For 19 oxide and nitride films the median was 0.8 too, but that range was 0.5 to 1.6, and it predicted the changes between one laboratory's films no better than assuming none. In–Zn and In–Ga–Zn oxides read 0.45 to 0.75, and no oxide of Hf or Zr could be checked. Other temperatures are nearly unchecked, and the cold values can be much lower still, as Si₃N₄'s was at 100 K.", "at_300_k_w_per_m_k": 0.783, "along_x_y_and_z_at_300_k_w_per_m_k": [0.674, 0.939, 0.737], "by_temperature_w_per_m_k": {"100 K": 0.408, "150 K": 0.552, "200 K": 0.653, "250 K": 0.727, "300 K": 0.783, "400 K": 0.862, "500 K": 0.913, "600 K": 0.947}}, "dielectric_response": {"method": "Perturbation theory in r²SCAN+rVV10 by our DFT code, on a shifted 2×2×2 mesh, with the ions' part from the harmonic modes at Γ. One soft mode can dominate that part in a cell.", "known_error": "These weren't themselves checked against measurements. In 356 oxide cells both constants were a median 2% above those of a method in VASP, whose static constant erred by about 25% against measured oxides. That one was 1.6 to 1.8 times too high for five of nine films with much La or Zr, and only 0.4 to 0.6 of the four highest measured constants, those of Nb₂O₅, SrTa₂O₆, LaLuO₃ and a bismuth borate.", "electronic_dielectric_constant": 2.19, "static_dielectric_constant": 5.19, "mean_born_charges_e": {"B": 2.51, "Na": 1.11, "O": -1.58, "P": 3.35, "Si": 3.19}}, "run_times": ["r²SCAN+rVV10 relaxation, perturbation theory with a field and Allen–Feldman sums in our DFT code (101 atoms): 320 s on 16 vCPUs (AMD EPYC)."]}